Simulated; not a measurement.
{"formula": "SrMgSnSe4", "space_group": "Fdd2", "property": "a calculation that gave no result", "of": "a U for most anions' p and metals' d shells, and the gap", "method": {"name": "ACBN0, starting from the crystal as relaxed in r²SCAN+rVV10", "program": "Octopus 16.4", "in_general": "ACBN0 gives most anions' p shells and most metals' filled or filling d shells a U, from their Hartree–Fock energy, self-consistently in PBEsol without spin–orbit coupling. Its orbitals aren't orthogonalised, which can change gaps by 1 eV. A magnet starts from its ground state's order, and its orbitals' states aren't searched. On 67 crystals, four magnetic, our tests missed measured gaps by 0.5 eV on average, and by up to 2.4. Our own scripts read the gaps from them."}, "notes": ["Its times may leave out other runs that it had begun."], "structure": {"cell": {"a": 21.787, "b": 21.918, "c": 13.425}, "sites": [["Sr", "8a", 0, 0, 0], ["Sr", "8a", 0, 0, 0.496], ["Sr", "16b", 0.0018, 0.2473, 0.9976], ["Mg", "16b", 0.0732, 0.3745, 0.283], ["Mg", "16b", 0.1126, 0.3764, 0.7501], ["Sn", "16b", 0.0693, 0.1252, 0.2067], ["Sn", "16b", 0.1151, 0.1246, 0.7473], ["Se", "16b", 0.0319, 0.1232, 0.8767], ["Se", "16b", 0.0328, 0.3758, 0.6137], ["Se", "16b", 0.037, 0.3743, 0.1026], ["Se", "16b", 0.0389, 0.1268, 0.3875], ["Se", "16b", 0.1231, 0.2147, 0.6286], ["Se", "16b", 0.1236, 0.0365, 0.6249], ["Se", "16b", 0.124, 0.0348, 0.1288], ["Se", "16b", 0.1241, 0.2146, 0.1257]], "relaxed_in": "r²SCAN+rVV10", "starting_structure": "a measured one from the Crystallography Open Database"}, "notes_on_the_results": {"notes": ["It was stopped before it finished."]}, "run_times": {"this_calculation": ["Octopus, PBEsol ACBN0 self-consistent DFT+U ground state, unfinished (56 atoms, 2×2×2 k-mesh, 76×76×76 real-space grid): 2.3 h on 60 vCPUs (Intel Xeon)."]}}